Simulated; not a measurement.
{"formula": "LaNi5Cu7", "space_group": "Imm2", "property": "orbital make-up of the electronic states", "method": {"name": "r²SCAN, with Löwdin's projections of the states", "program": "our DFT code", "known_error": "In our tests on 61 crystals, our DFT code and VASP agreed within 0.05 eV on a centre and 1 point on a share nine times in ten, but another choice of orbitals often changes a share by 10 to 60% of itself, and typically moves a centre by 0.1 eV, or by 0.3 for an early metal's d and 0.7 for a metal's p."}, "notes": ["Our DFT code projects the states on free atoms' orbitals, made orthogonal by Löwdin's method, and our own script averages over energy, so counts and shares are approximate.", "A shell's centre is the mean energy of the middle 80% of its filled states, over all its element's atoms, and its marks are the means around their 10% and 90% points. Its count includes its share of the bonds, so a formally empty shell has one too.", "Energies are from the Fermi level, and states are counted down to −12 eV, or −17 for La 5d. A shell may have gaps between its marks, so its centre is a mean and needn't be a level. Weight in a distant band can pull a mark far out, and the centre too.", "Densities of states are of both spins, and are converged to about 5%, except beside narrow peaks and in dips. Those at the Fermi level are averaged over about 0.1 eV, so beside a steep edge they take in its tail.", "The rest of the states lies in shells that aren't named, such as most elements' outer s, or in no orbital, as between the atoms. Most metals' empty p shells aren't projected on, so their neighbours' counts and shares take in part of that weight.", "The d shell of La is wide enough to take in part of the neighbours' states, so its weight in the filled states and at the Fermi level can be too high.", "The f shell of La is empty in the free atom, so its count is mixed in from other states, and its weight in the filled states and at the Fermi level depends much on the projection."], "structure": {"cell": {"a": 4.745, "b": 8.359, "c": 8.353}, "sites": [["La", "2a", 0, 0, 0], ["Ni", "2b", 0, 0.5, 0.2715], ["Ni", "8e", 0.2498, 0.2484, 0.7531], ["Cu", "2a", 0, 0, 0.3566], ["Cu", "2a", 0, 0, 0.6485], ["Cu", "2b", 0, 0.5, 0.7368], ["Cu", "4d", 0, 0.2684, 0.5029], ["Cu", "4d", 0, 0.3559, 0.0049]], "relaxed_in": "r²SCAN", "starting_structure": "a calculated one from the Alexandria database"}, "values": {"filled_shells": {"La 5d": {"electrons_per_atom": 2.5, "centre_eV": -3.18, "lower_mark_eV": -5.6, "upper_mark_eV": -1.0}, "La 4f": {"electrons_per_atom": 0.2, "centre_eV": -2.18, "lower_mark_eV": -4.1, "upper_mark_eV": -0.5}, "Ni 3d": {"electrons_per_atom": 8.9, "centre_eV": -1.7, "lower_mark_eV": -3.7, "upper_mark_eV": -0.5}, "Cu 3d": {"electrons_per_atom": 9.7, "centre_eV": -3.03, "lower_mark_eV": -4.3, "upper_mark_eV": -1.6}}, "states_at_the_fermi_level_per_eV_per_atom": 0.58, "mean_states_per_eV_per_atom_in_ranges_from_the_fermi_level": {"−1.5 to 0 eV": 1.53, "−0.3 to 0 eV": 0.65, "0 to 0.3 eV": 0.53, "0 to 1.5 eV": 0.43}, "shares_at_the_fermi_level_percent": {"Ni 3d": 60, "Cu 3d": 11, "La 5d": 4, "La 4f": 1, "the rest": 24}, "states_at_the_fermi_level_per_eV_per_atom_of_its_element": {"La 5d": 0.33, "La 4f": 0.058, "Ni 3d": 0.91, "Cu 3d": 0.12}}, "ground_state": {"method": "r²SCAN", "program": "our DFT code", "energy_above_hull_meV_per_atom": 43, "magnetic_order": "none"}, "notes_on_the_results": {"notes": ["Within 1.5 eV of the Fermi level the density of states, per eV and atom and averaged over about 0.1 eV, is highest (2.17) at −1.05 eV. Within 1.5 eV of the Fermi level it is lowest (0.29) at +1.15 eV."]}, "run_times": {"this_property": ["Our DFT code, r²SCAN single point with density of states (13 atoms, 9×9×9 k-mesh, 16×16×16 k-mesh for the density of states): 3.2 min on 16 vCPUs (AMD EPYC)."]}}